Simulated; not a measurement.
{"material": "A free film of polar orthorhombic (Pca2₁) Hf0.5Zr0.5O2 with (011) faces, 8 layers of cations thick, at +3% biaxial strain, bare", "series": ["A free film of polar orthorhombic (Pca2₁) Hf0.5Zr0.5O2 with (011) faces, 8 layers of cations thick, bare. What changes is the strain.", "A free film of a compound in the phase polar orthorhombic (Pca2₁) with (011) faces, 8 layers of cations thick, at +3% biaxial strain, bare. What changes is the compound.", "A free film of Hf0.5Zr0.5O2 with faces that come from the fluorite cube's {110}, 8 layers of cations thick, at +3% biaxial strain, bare. What changes is the phase and its face.", "A free film of polar orthorhombic (Pca2₁) Hf0.5Zr0.5O2 with (011) faces, 8 layers of cations thick, at +3% biaxial strain. What changes is what cancels the polarisation's bound charge."], "method": "Plane-wave PAW DFT in VASP 6.6.1, with static nuclei and a 600 eV cutoff, on a neutral periodic film of Zr8Hf8O32 with 14 Å of vacuum and a dipole correction. It was cut from the crystal's r²SCAN+rVV10 structure (indexed on a cell of 5.248, 5.039 and 5.061 Å at 90.0°, 90.2° and 90.0°), with a face of 5.406 × 7.356 Å at 89.9°. Hf and Zr fill alternate planes, which cross the film. Energies are on a 2×1 k-mesh that is shifted off Γ. Levels are on a 2×2 one with Γ, which can miss a band's edge, and so are HSE06's energies, as differences from r²SCAN+rVV10's. One-shot HSE06 is HSE06's energy and levels on r²SCAN+rVV10's orbitals, without self-consistency. There is no vibrational energy, substrate or electrode. The learned potential PET-MAD, with an electrostatic term of ours, relaxed 1044 arrangements of a face on 2 cuts between the layers of cations, with the inside held, and then 80 whole films. It also relaxed 14 starts made from the forms that like films take at another thickness or strain, in a smaller cell or in a like compound, or from its own with Hf and Zr exchanged. With steps from PET-MAD, r²SCAN+rVV10 relaxed 6 structures, and this is the lowest. The others ended +0.00, +0.00, +0.01, +1.41 and +1.63 eV from it. One that only DFT keeps may have little or no barrier against leaving its phase. No larger cell was searched, and no other phase unless this film or a like one fell into it. Every atom was free, with no symmetry. The other functionals' values are single points on that structure and on its crystal's. By our own marks, a film keeps its phase if at most a twentieth of its middle layers' bonds break, as few are new, and as vectors they lie within 0.35 Å of the crystal's on average. A bond that moves by over 1.2 Å counts as broken.", "known_errors": ["r²SCAN+rVV10's bare surface energies, as means over Wulff shapes, against 17 measured on oxides, nearly all by calorimetry on powders: 28% off on average (our mark is 25%), and 7 are too large in size; the changes between them are 79% off (mark 50%), and 37 of 49 go the right way. This missed our marks. The measurements disagree too: monoclinic ZrO2 has 3.45 J/m² by its heat of solution (Radha et al., 2009), and 1.93 by that of adsorbing water (Drazin and Castro, 2015).", "r²SCAN+rVV10's shifts of the outer atoms, against 18 from diffraction on TiO2, Al2O3, MgO and ZnO: 64% off on average (our mark is 40%), and 12 are too large in size; 16 of 18 have the right sign. This missed our marks.", "The crystals' ionisation energies in HSE06, one-shot or self-consistent, against 9 from photoemission on oxides and GaN: 7% off on average (our mark is 10%), and 3 are too large in size; the changes between them are 71% off (mark 50%), and 24 of 27 go the right way. This missed our marks.", "A search with twice the effort, from another seed, found a lower form, by over 0.02 J/m², in 0 of 40 bare films that keep their phase. The largest gain was 0.00 J/m², or 0% of their mean surface energy.", "The records give the forms so found, but a film with no such start may have missed as much.", "In PBEsol, Quantum ESPRESSO's energies for each area differ from VASP's by 1.1% on average, in 82 of our bare films.", "On average over the 306 of our bare Hf0.5Zr0.5O2 films that had both, one-shot HSE06 differs from self-consistent HSE06 by 0.2% in the energy for each area, +0.05 eV (+0.6%) in the ionisation energy and +0.13 eV (+2.4%) in the gap."], "doubts": ["Some of these results are doubtful; see the notes after them."], "thickness_at_the_crystal's_density_nm": 1.4, "r²SCAN+rVV10_phase": "Of the 81 bonds that its middle has as cut, it has broken 10, and it has made 5 new. As vectors they lie 0.64 Å from the crystal's. The coordination there is 6.0. So it has left its phase, as it was cut. Of the compound's crystals that we calculated, each turned and strained to fit, the nearest to its middle is tetragonal (P4₂/nmc), with the atoms a root-mean-square 0.27 Å off, and the next is non-polar orthorhombic (Pbcn), at 0.46 Å. That is no close fit.", "energies": {"about": "The film's energy over that of its crystal under the same strain, for the area of its two faces, so it's their mean.", "excess_energy_J_per_m2": {"r²SCAN+rVV10": 1.678, "r²SCAN": 1.41, "PBEsol": 1.282, "LDA": 1.508, "one-shot HSE06": 1.256, "HSE06": 1.247, "spread_as_percent_of_the_main_value": 26}, "the_compound's_usual_phase": "monoclinic (P2₁/c)", "the_film's_energy_over_that_phase's_crystal_meV_per_cation": {"r²SCAN+rVV10": 624.3, "r²SCAN": 544.3, "PBEsol": 519.8, "LDA": 615.3, "one-shot HSE06": 517.4, "HSE06": 515.0}, "its_own_crystal's_part_of_that_meV_per_cation": {"r²SCAN+rVV10": 103.9, "r²SCAN": 106.9, "PBEsol": 122.3, "LDA": 147.6, "one-shot HSE06": 127.7, "HSE06": 128.1}}, "r²SCAN+rVV10_stress": {"about": "The film's stress beyond its crystal's, as the mean of its two faces. It's positive where a face would shrink, and x is along the cell's first axis.", "excess_stress_N_per_m": {"xx": -5.6, "yy": 7.44, "xy": 0.08}, "the_crystal's_own_GPa": {"xx": 10.19, "yy": 9.14, "xy": 0.06}}, "r²SCAN+rVV10_polarisation": {"the_crystal's_bound_charge_by_formal_charges": "0.75 e on each face of the cell (30 μC/cm²), positive on the bottom"}, "levels_eV": {"the_top's_vacuum_over_the_bottom's": {"r²SCAN+rVV10": 0.01, "r²SCAN": 0.01, "PBEsol": 0.0, "LDA": 0.0, "HSE06": 0.01}, "about_the_edges": "Against the vacuum beside each face. The film's own edges are its last filled and first empty levels, wherever in the film they lie.", "the_film's_own_edges": {"r²SCAN+rVV10": {"top": {"ionisation_energy": 6.32, "electron_affinity": 2.0}, "bottom": {"ionisation_energy": 6.31, "electron_affinity": 1.99}, "gap": 4.32}, "one-shot HSE06": {"top": {"ionisation_energy": 7.07, "electron_affinity": 1.56}, "bottom": {"ionisation_energy": 7.06, "electron_affinity": 1.55}, "gap": 5.51}, "HSE06": {"top": {"ionisation_energy": 7.01, "electron_affinity": 1.62}, "bottom": {"ionisation_energy": 7.0, "electron_affinity": 1.62}, "gap": 5.39}}}, "r²SCAN+rVV10_structure": {"about": "Coordinations are Hoppe's effective ones, with their weighted bond lengths. An anion's charge is Bader's, with its hydrogens'. A face's anions are those down to 1.2 Å under its outer layer of cations.", "space_group_within_0.05_A": "P-1", "its_cut_leaves_two_like_faces": false, "the_crystal": {"coordination": 6.5, "bond_A": 2.148, "bader_charge_e": 2.67, "anions": ["4 O on 3 cations at 2.12 Å, -1.33 e", "4 O on 4 cations at 2.22 Å, -1.35 e"]}, "layers_of_cations_from_the_top": {"coordination": [5.3, 6.1, 5.9, 6.0, 6.0, 5.9, 6.2, 5.3], "bond_A": [2.118, 2.136, 2.111, 2.12, 2.12, 2.111, 2.137, 2.118], "bader_charge_e": [2.61, 2.63, 2.65, 2.65, 2.65, 2.65, 2.63, 2.61]}, "spacings_between_them_A": [1.031, 2.531, 1.165, 2.447, 1.165, 2.529, 1.033], "their_changes_from_the_crystal's_percent": [-40.5, 43.8, -32.8, 39.0, -32.8, 43.7, -40.4], "each_face's_anions_and_any_foreign_ones_inside": {"top": ["4 O on 3 cations at 2.18 Å, -1.32 e"], "bottom": ["4 O on 3 cations at 2.18 Å, -1.32 e"]}, "cell_A": [[5.406, 0.0, 0.0], [0.019, 7.356, 0.0], [0.0, 0.0, 26.7]], "fractional_positions": {"O": "0.0036 0.4635 0.7380; 0.0082 0.9561 0.7376; 0.4575 0.4643 0.7364; 0.4599 0.9550 0.7361; 0.9252 0.2123 0.6750; 0.9327 0.7071 0.6727; 0.4541 0.2126 0.6671; 0.4604 0.7071 0.6666; 0.6752 0.4552 0.6048; 0.6689 0.9645 0.6044; 0.1978 0.9625 0.5983; 0.2062 0.4574 0.5969; 0.0909 0.7123 0.5381; 0.1009 0.2073 0.5367; 0.6296 0.2072 0.5317; 0.6231 0.7127 0.5316; 0.8366 0.9573 0.4684; 0.8304 0.4631 0.4682; 0.3591 0.4626 0.4633; 0.3688 0.9575 0.4619; 0.2536 0.2125 0.4031; 0.2623 0.7074 0.4017; 0.7913 0.7057 0.3956; 0.7847 0.2148 0.3952; 0.9997 0.9632 0.3333; 0.0057 0.4572 0.3329; 0.5274 0.9630 0.3275; 0.5346 0.4575 0.3250; 0.0003 0.7144 0.2640; 0.0032 0.2065 0.2637; 0.4521 0.7142 0.2625; 0.4571 0.2061 0.2620", "Zr": "0.2097 0.2118 0.7233; 0.7262 0.9579 0.6844; 0.3828 0.7113 0.5893; 0.9124 0.4581 0.5458; 0.5473 0.2115 0.4542; 0.0769 0.9584 0.4106; 0.7339 0.7118 0.3157; 0.2499 0.4579 0.2767", "Hf": "0.2126 0.7079 0.7224; 0.7246 0.4620 0.6841; 0.3883 0.2079 0.5895; 0.9088 0.9622 0.5458; 0.5512 0.7077 0.4542; 0.0718 0.4621 0.4105; 0.7357 0.2081 0.3159; 0.2483 0.9621 0.2776"}}, "notes_on_the_results": {"doubts": ["This film has left the phase that it was cut from, so its values are those of what it became, and its energy for each area isn't that phase's surface energy. "]}, "run_times": ["a crystal's r²SCAN+rVV10 relaxation in VASP, with steps from PET-MAD, 6 runs (12 to 24 atoms): 246 to 776 s each on 16 vCPUs (AMD EPYC, Intel Xeon).", "a search of the faces with the learned potential PET-MAD, 2 runs (48 atoms): 652 to 1,044 s each on 16 vCPUs (AMD EPYC).", "a film's r²SCAN+rVV10 relaxation in VASP, with steps from PET-MAD, 10 runs (48 atoms): 424 to 2,232 s each on 16 vCPUs (AMD EPYC, Intel Xeon).", "relaxations with the learned potential PET-MAD, 2 runs (48 atoms): 46 to 134 s each on 8 vCPUs (AMD EPYC, Intel Xeon).", "a film's single points in VASP, in r²SCAN+rVV10, r²SCAN, PBEsol and the LDA, with Bader's charges by critic2 (48 atoms): 621 s on 16 vCPUs (AMD EPYC).", "a film's one-shot HSE06 single point in VASP, after one in r²SCAN+rVV10 (48 atoms): 796 s on 16 vCPUs (AMD EPYC).", "a film's HSE06 single point in VASP, after one in r²SCAN+rVV10 (48 atoms): 3,688 s on 32 vCPUs (AMD EPYC).", "a crystal's single points in VASP, in r²SCAN+rVV10, r²SCAN, PBEsol and the LDA, with Bader's charges by critic2, 2 runs (12 atoms): 135 to 170 s each on 8 vCPUs (AMD EPYC).", "a crystal's one-shot HSE06 single point in VASP, after one in r²SCAN+rVV10, 4 runs (12 atoms): 174 to 231 s each on 8 vCPUs (AMD EPYC).", "a crystal's HSE06 single point in VASP, after one in r²SCAN+rVV10, 4 runs (12 atoms): 778 to 1,441 s each on 32 vCPUs (AMD EPYC, Intel Xeon).", "a crystal's single points in VASP, in r²SCAN+rVV10, r²SCAN, PBEsol and the LDA, with Bader's charges by critic2, 2 runs (12 atoms): 169 to 322 s each on 16 vCPUs (AMD EPYC)."]}